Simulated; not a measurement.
{"formula": "GdFeCoSi2", "space_group": "I-4m2", "property": "Bader charges", "method": {"name": "r²SCAN, with Bader's analysis of the density", "program": "our DFT code", "known_error": "In our tests on over 100 crystals, our DFT code's and VASP's mean charges of an element differed by 0.01 e in the median, and by about 0.3 e at most, in perchlorates, where our DFT code's match a calculation with all the electrons."}, "notes": ["A Bader charge is not an oxidation state: in a salt it's usually smaller, and in an alloy it also counts how the atoms share the space.", "Our own script averages the atoms' charges, and gives any maximum of the density on a bond between two like atoms of a non-metal or metalloid to those atoms.", "Electrons between the atoms, as in an electride, count as an atom's unless the density has a maximum there.", "The remaining notes are on the crystal's structure and ground state.", "r²SCAN puts the magnetic metals Cr, Fe and Co too low in energy beside many of their compounds, so one that has been made can seem unstable, most of all where that element is among its competing phases.", "r²SCAN can give a metal moments that are too large, or that the real one lacks, and can choose the wrong order."], "structure": {"cell": {"a": 3.942, "c": 9.62}, "sites": [["Gd", "2a", 0, 0, 0], ["Fe", "2c", 0, 0.5, 0.25], ["Co", "2d", 0, 0.5, 0.75], ["Si", "4e", 0, 0, 0.3661]], "relaxed_in": "r²SCAN", "starting_structure": "a calculated one from the Open Quantum Materials Database"}, "values": {"mean_charges_e": {"Gd": 1.59, "Fe": -0.44, "Co": -0.61, "Si": -0.27}, "mean_basin_volumes_Å3": {"Gd": 16.1, "Fe": 13.6, "Co": 13.8, "Si": 15.6}}, "ground_state": {"method": "r²SCAN", "program": "our DFT code", "energy_above_hull_meV_per_atom": 20, "magnetic_order": "ferrimagnetic"}, "run_times": {"this_property": ["Our DFT code, r²SCAN single point with Bader charges (5 atoms, 1,125 k-points, spin-polarised): 50 s on 4 vCPUs (AMD EPYC)."]}}